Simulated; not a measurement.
{"formula": "BaCu2GeS4", "space_group": "P3_121", "property": "relaxed structure and ground state", "method": {"name": "BLYP", "program": "dft", "in_general": "The crystal is relaxed with density functional theory in a plane-wave PAW code, using BLYP, a GGA functional, with spin. DFT starts from a learned potential's guess (PET-MAD or PET-OMat) where that lies near the starting structure, and from the starting structure too where the guess goes far. A few collinear magnetic orders are tried wherever a moment survives, and the relaxation keeps the starting symmetry unless such an order lowers it. All this is at 0 K, for perfectly ordered crystals, without zero-point energy, spin–orbit coupling, a Hubbard U or long-range dispersion forces."}, "values": {"volume_Å3_per_atom": 23.69, "density_g_per_cm3": 4.08, "formation_energy_eV_per_atom": -0.857, "band_gap_eV": 0.64, "least_direct_gap_eV": 0.65, "magnetic_order": "none"}, "structure": {"cell": {"a": 6.424, "c": 15.906}, "sites": [["Ba", "3a", 0.4295, 0, "1/3"], ["Cu", "6c", 0.0715, 0.4241, 0.4227], ["Ge", "3b", 0.2877, 0, "5/6"], ["S", "6c", 0.0496, 0.5305, 0.0527], ["S", "6c", 0.094, 0.7621, 0.4987]], "relaxed_in": "BLYP", "starting_structure": "a measured one from the Crystallography Open Database", "before_relaxation": {"space_group": "P3_1", "cell": {"a": 6.215, "c": 15.534}, "sites": [["Ba", "3a", 0, 0.4363, 0], ["Cu", "3a", 0.0746, 0.4109, 0.7561], ["Cu", "3a", 0.4083, 0.075, 0.9097], ["Ge", "3a", 0, 0.286, 0.4991], ["S", "3a", 0.0379, 0.5199, 0.3892], ["S", "3a", 0.0931, 0.7626, 0.8316], ["S", "3a", 0.3298, 0.2375, 0.5051], ["S", "3a", 0.5166, 0.037, 0.2816]]}}, "measured": ["Measured at an unlisted temperature, in space group P3_1: a = 6.215 Å and c = 15.534 Å (Zeitschrift für Naturforschung B 34, 386, 1979; COD 7221250). The relaxed volume is 9.4% larger. The relaxed crystal is more symmetric than the measured one: its cell's shape differs by strains of up to 0.6%, and its atoms are displaced by up to 0.11 Å."], "notes_on_the_results": {"notes": ["Relaxed BaCu₂GeS₄: space group P3_121, 24 atoms in the primitive cell, 23.69 Å³ per atom, 4.08 g/cm³", "The crystal began in space group P3_1 with 24 atoms in the primitive cell, and ended within 0.03 Å of this higher symmetry.", "Neighbours: Ba has 8 S at 3.26 to 3.33 Å. Cu has 4 S at 2.39 to 2.48 Å [CuS₄, with angles of 97 to 131°]. Ge has 4 S at 2.31 Å [GeS₄ tetrahedron, angles 105 to 117°]. S1 has 1 Ge at 2.31 Å, 2 Cu at 2.39 and 2.48 Å and 2 Ba at 3.32 and 3.33 Å. S2 has 1 Ge at 2.31 Å, 2 Cu at 2.41 and 2.43 Å and 2 Ba at 3.26 and 3.28 Å. The shortest Ba–Cu distance is 3.53 Å and Cu–Ge 3.78 Å.", "DFT ends in this structure both from the starting structure and from a learned potential's guess.", "Formation energy: −0.857 eV per atom, from bcc Ba (space group Im-3m), fcc Cu (space group Fm-3m), Ge (space group Fd-3m) and orthorhombic S₈ (space group Fddd).", "Magnetism: no moments survive from a start with parallel spins.", "Band gap (BLYP): 0.64 eV, indirect, from a point near k = (0, 0, 0.22) to Γ. At their nearest, the two edges' k-points lie 0.09 Å⁻¹ apart. The least direct gap is 0.65 eV, at Γ. Here k is in the reciprocal axes of the conventional cell."], "on_the_method": {"caveats": ["It was published in P3₁, but has P3₁21 within 0.1 Å."]}}, "run_times": {"this_calculation": ["The learned potential PET-MAD, first guess at the structure, which DFT may not use (24 atoms): 11 s on 4 vCPUs (Intel Xeon).", "BLYP single point, 4 runs (24 atoms): from 35 s (72 k-points) to 41 s (32 k-points, spin-polarised) on 4 vCPUs (AMD EPYC), summing to 2.6 min.", "BLYP relaxation, 4 runs (24 atoms): from 6 s (32 k-points, 2 steps) to 52 s (72 k-points, 2 steps) on 16 vCPUs (AMD EPYC), summing to 80 s.", "BLYP relaxation (24 atoms, 12 k-points, 5 steps): 20 s on 4 vCPUs (AMD EPYC).", "BLYP single point with band energies (24 atoms, 50 k-points, bands at 64 k-points): 21 s on 16 vCPUs (AMD EPYC).", "BLYP single point with band energies (24 atoms, 50 k-points, bands at 10 k-points): 46 s on 4 vCPUs (AMD EPYC).", "Together these used 42 vCPU-minutes."]}}